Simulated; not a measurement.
{"formula": "CaMgGa2", "space_group": "Fm-3m", "property": "relaxed structure and formation energy", "method": {"name": "r²SCAN", "program": "dft", "known_error": "On alloys and other crystals with few anions or none in our tests, it missed measured formation enthalpies by 0.05 eV per atom and volumes by 1.5% on average. Its competing phases and elements may have used any of our builds. Put on one zero, their energies agreed within 0.13 meV per atom in nine of ten, but about one magnetic run in fifty ended in another state."}, "notes": ["A learned potential took the relaxation's first steps, and DFT finished it. No distortion of lower symmetry was looked for, except any that an order of spins or orbitals brings, so the crystal may be unstable against one.", "The hull is built from a list of measured and predicted phases of these elements, in the same method. Most of those were relaxed by a learned potential and then loosely by DFT, which in a few left the potential's cell as it was.", "The states at the Fermi level are averaged over about 0.1 eV.", "The formation energy is relative to fcc Ca, hcp Mg and α-Ga."], "values": {"formation_energy_eV_per_atom": -0.331, "energy_above_hull_meV_per_atom": 121, "cohesive_energy_eV_per_atom": 2.7, "band_gap_eV": 0.0, "states_at_fermi_level_per_eV_per_atom": 0.22, "unenhanced_sommerfeld_coefficient_mJ_per_K2_per_mol_of_atoms": 0.52, "density_g_per_cm3": 4.0, "volume_Å3_per_atom": 21.13, "magnetic_order": "none", "dimensions_of_bonding": 3, "is_polar": false, "nearest_neighbours_Å": {"Ca–Ga": 3.02, "Mg–Ga": 3.02}, "neighbours": {"Ca": "8 Ga at 3.02 Å and 6 Mg at 3.48 Å", "Mg": "8 Ga at 3.02 Å and 6 Ca at 3.48 Å", "Ga": "4 Ca at 3.02 Å and 4 Mg at 3.02 Å"}, "shortest_distances_of_other_pairs_Å": {"Ga–Ga": 3.48}, "lowest_mixture_of_other_formulas": [{"formula": "CaMg2Ga2", "space_group": "I4/mmm", "share_of_atoms": 0.625, "formation_energy_eV_per_atom": -0.363, "structure_is_from": "Alexandria"}, {"formula": "CaGa2", "space_group": "P6_3/mmc", "share_of_atoms": 0.375, "formation_energy_eV_per_atom": -0.601, "structure_is_from": "the Materials Project"}], "energy_above_that_mixture_meV_per_atom": 121}, "structure": {"cell": {"a": 6.967}, "sites": [["Ca", "4a", 0, 0, 0], ["Mg", "4b", 0.5, 0.5, 0.5], ["Ga", "8c", 0.25, 0.25, 0.25]], "relaxed_in": "r²SCAN", "before_relaxation": {"source": "a calculated one from the Alexandria database", "space_group": "Fm-3m", "cell": {"a": 7.019}, "sites": [["Ca", "4a", 0, 0, 0], ["Mg", "4b", 0.5, 0.5, 0.5], ["Ga", "8c", 0.25, 0.25, 0.25]]}}, "notes_on_the_results": {"notes": ["Another structure of this formula, one from Alexandria in space group Pnma, lies 94 meV per atom below the crystal. That structure has a formation energy of −0.425 eV per atom and 22.9 Å³ per atom, and is listed with 16 atoms in its primitive cell. On its own mesh of k-points, that structure's gap is zero in r²SCAN.", "The relaxed crystal is itself among the listed phases, one built by analogy with a form of CaMgTl₂.", "No moments survive from a start with parallel spins.", "It has no gap, as the valence and conduction bands overlap, by at least 0.38 eV."]}, "run_times": {"relaxation_and_ground_state": ["The learned potential PET-MAD, first guess at the structure, which DFT may not use (4 atoms): 11 s on 4 vCPUs (AMD EPYC).", "r²SCAN single point, 4 runs (4 atoms): from 4 s (432 k-points) to 5 s (5×5×5 k-mesh, light settings) on 4 vCPUs (Intel Xeon), summing to 19 s.", "r²SCAN relaxation (4 atoms, 6×6×6 k-mesh, 4 steps): 6 s on 4 vCPUs (Intel Xeon).", "r²SCAN single point with band energies, 4 runs (4 atoms, 7×7×7 k-mesh): from 3 s (bands at 32 k-points) to 11 s (bands at 301 k-points) on 4 vCPUs, summing to 25 s.", "Together these used 4.1 vCPU-minutes."]}}